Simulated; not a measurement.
{"material": "amorphous Si₀.₅Ta₀.₅O₁.₉₃N₀.₂₁ on GaN", "family": "amorphous insulators on GaN and silicon carbide", "design": {"channel": "GaN", "host": "Si", "guest": "Ta", "share": 0.5, "nitrogen": 0.1}, "what": "one periodic stack of amorphous Si₀.₅Ta₀.₅O₁.₉₃N₀.₂₁ and GaN(0001), with two interfaces", "formula": "Ga120Ta18H18N128O78Si18", "method": "Quenched from the melt with the learned potential PET-MAD, and partly relaxed in r²SCAN with the channel's inner planes held. The barriers use this stack's line-up, HSE06 edges for the channel, and dielectric-dependent PBE0 edges for the vibrating glass. The channel is two mirrored halves, whose backs are capped with hydrogen and face each other across a gap.", "check_against_measurements": {"summary": "Barriers for holes were compared with 18 photoemission values from three groups, mostly of simple oxides on GaN. A change of insulator within one group's values was 0.63 eV off, against 1.03 eV for predicting no change, but among the metal oxides alone it was hardly better than predicting no change. Barriers for electrons failed the same check (1.6 eV off, no better than no change), and oxynitrides, the interface's own dipole and the other properties are unchecked.", "properties": {"barrier for holes": {"bar": "missed, with an error in a change of 0.63 eV, where 0.5 was allowed and predicting no change gives 1.03", "least_change_taken_as_resolved": "0.65 eV"}}, "failed": {"barrier for electrons": "an error in a change of 1.63 eV, against a bar of 0.50 and 1.60 for predicting no change"}}, "known_limit": "Against 12 measured cases on GaN and SiC, ten of this method's conduction edges were within about 0.8 eV, as often high as low. MgO's was about 3 eV too low, and that of an oxide of Al and Ti 1.5 eV too high. So a change in the barrier for electrons between insulators was no better than predicting none.", "caveats": ["By our own rule, a cell is partly crystallised if its cations' strongest Bragg peak is over half a perfect crystal's. Glassy ones have 0.15 to 0.4 of it, and some lie between.", "The hybrid's gaps of these glasses can miss those of real films by about 2 eV either way. Silica's is 9.9 eV against a measured 8.9 (Afanas'ev and Stesmans, 2000), and MgO's barriers on GaN are 2.3 eV for holes and 0.1 for electrons, against a measured 1.2 and 2.8 (Supardan and colleagues, 2019)."], "against_photoemission": "This very pair wasn't compared. In the check's SiO₂ on GaN, the barrier for holes is within 0.1 eV of the median of 2 series of measurements (whose values span 1.2 eV). In the check's Ta₂O₅ on GaN, the insulator's conduction edge over the channel's valence edge is 0.78 eV above one group's measured value, and the barrier for holes is 0.44 eV above one group's measured value. Nitrogen moves the valence edge, and this design may miss by another amount.", "quench_ps": 13.8, "partly_crystallised": false, "strongest_bragg_peak_of_the_cations": 0.306, "barriers_ev": {"electrons": 1.859, "holes": 1.151}, "r2scan_gap_at_one_k_point_ev": 1.798, "largest_force_left_ev_angstrom": 0.111, "structure_from_learned_potential": {"lattice_angstrom": [[9.567, 5.524, 0.0], [-9.567, 5.524, 0.0], [0.0, 0.0, 46.6]], "sites_fractional": [["Ga", 0.9957, 0.4969, 0.6034], ["Ga", 0.1673, 0.8332, 0.6022], ["Ga", 0.9956, 0.0046, 0.6027], ["Ga", 0.1629, 0.3357, 0.6025], ["Ga", 0.3346, 0.6696, 0.6053], ["Ga", 0.3297, 0.168, 0.6003], ["Ga", 0.5018, 0.505, 0.6013], ["Ga", 0.6712, 0.8346, 0.6013], ["Ga", 0.5081, 0.0071, 0.6045], ["Ga", 0.6632, 0.3359, 0.5988], ["Ga", 0.8333, 0.6687, 0.6021], ["Ga", 0.8203, 0.1597, 0.5984], ["N", 0.1654, 0.6641, 0.5896], ["N", 0.3348, 0.0004, 0.5893], ["N", 0.1643, 0.17, 0.5882], ["N", 0.333, 0.5041, 0.5894], ["N", 0.5014, 0.8363, 0.5901], ["N", 0.4948, 0.3359, 0.5874], ["N", 0.6691, 0.6677, 0.5873], ["N", 0.8335, 0.0002, 0.5859], ["N", 0.6597, 0.1697, 0.5858], ["N", 0.8333, 0.5015, 0.5882], ["N", 0.0015, 0.8381, 0.5894], ["N", 0.9919, 0.3295, 0.5885], ["Ga", 0.167, 0.666, 0.5472], ["Ga", 0.3341, 0.9997, 0.5469], ["Ga", 0.1658, 0.1671, 0.5464], ["Ga", 0.3335, 0.5012, 0.5471], ["Ga", 0.5, 0.8339, 0.5475], ["Ga", 0.4989, 0.3339, 0.5458], ["Ga", 0.6674, 0.6669, 0.546], ["Ga", 0.8337, 0.9995, 0.5453], ["Ga", 0.6649, 0.1661, 0.5451], ["Ga", 0.8342, 0.5006, 0.5463], ["Ga", 0.0003, 0.8344, 0.547], ["Ga", 0.9991, 0.3331, 0.5465], ["N", 0.0, 0.5, 0.5326], ["N", 0.1667, 0.8333, 0.5326], ["N", 0.0, 0.0, 0.5326], ["N", 0.1667, 0.3333, 0.5326], ["N", 0.3333, 0.6667, 0.5326], ["N", 0.3333, 0.1667, 0.5326], ["N", 0.5, 0.5, 0.5326], ["N", 0.6667, 0.8333, 0.5326], ["N", 0.5, 0.0, 0.5326], ["N", 0.6667, 0.3333, 0.5326], ["N", 0.8333, 0.6667, 0.5326], ["N", 0.8333, 0.1667, 0.5326], ["Ga", 0.0, 0.5, 0.4906], ["Ga", 0.1667, 0.8333, 0.4906], ["Ga", 0.0, 0.0, 0.4906], ["Ga", 0.1667, 0.3333, 0.4906], ["Ga", 0.3333, 0.6667, 0.4906], ["Ga", 0.3333, 0.1667, 0.4906], ["Ga", 0.5, 0.5, 0.4906], ["Ga", 0.6667, 0.8333, 0.4906], ["Ga", 0.5, 0.0, 0.4906], ["Ga", 0.6667, 0.3333, 0.4906], ["Ga", 0.8333, 0.6667, 0.4906], ["Ga", 0.8333, 0.1667, 0.4906], ["N", 0.1667, 0.6667, 0.4769], ["N", 0.3333, 1.0, 0.4769], ["N", 0.1667, 0.1667, 0.4769], ["N", 0.3333, 0.5, 0.4769], ["N", 0.5, 0.8333, 0.4769], ["N", 0.5, 0.3333, 0.4769], ["N", 0.6667, 0.6667, 0.4769], ["N", 0.8333, 1.0, 0.4769], ["N", 0.6667, 0.1667, 0.4769], ["N", 0.8333, 0.5, 0.4769], ["N", 0.0, 0.8333, 0.4769], ["N", 1.0, 0.3333, 0.4769], ["Ga", 0.1667, 0.6667, 0.4349], ["Ga", 0.3333, 1.0, 0.4349], ["Ga", 0.1667, 0.1667, 0.4349], ["Ga", 0.3333, 0.5, 0.4349], ["Ga", 0.5, 0.8333, 0.4349], ["Ga", 0.5, 0.3333, 0.4349], ["Ga", 0.6667, 0.6667, 0.4349], ["Ga", 0.8333, 1.0, 0.4349], ["Ga", 0.6667, 0.1667, 0.4349], ["Ga", 0.8333, 0.5, 0.4349], ["Ga", 0.0, 0.8333, 0.4349], ["Ga", 1.0, 0.3333, 0.4349], ["N", 0.0, 0.5, 0.4212], ["N", 0.1667, 0.8333, 0.4212], ["N", 0.0, 0.0, 0.4212], ["N", 0.1667, 0.3333, 0.4212], ["N", 0.3333, 0.6667, 0.4212], ["N", 0.3333, 0.1667, 0.4212], ["N", 0.5, 0.5, 0.4212], ["N", 0.6667, 0.8333, 0.4212], ["N", 0.5, 0.0, 0.4212], ["N", 0.6667, 0.3333, 0.4212], ["N", 0.8333, 0.6667, 0.4212], ["N", 0.8333, 0.1667, 0.4212], ["Ga", 0.0, 0.5, 0.3792], ["Ga", 0.1667, 0.8333, 0.3792], ["Ga", 0.0, 0.0, 0.3792], ["Ga", 0.1667, 0.3333, 0.3792], ["Ga", 0.3333, 0.6667, 0.3792], ["Ga", 0.3333, 0.1667, 0.3792], ["Ga", 0.5, 0.5, 0.3792], ["Ga", 0.6667, 0.8333, 0.3792], ["Ga", 0.5, 0.0, 0.3792], ["Ga", 0.6667, 0.3333, 0.3792], ["Ga", 0.8333, 0.6667, 0.3792], ["Ga", 0.8333, 0.1667, 0.3792], ["N", 0.1667, 0.6667, 0.3654], ["N", 0.3333, 1.0, 0.3654], ["N", 0.1667, 0.1667, 0.3654], ["N", 0.3333, 0.5, 0.3654], ["N", 0.5, 0.8333, 0.3654], ["N", 0.5, 0.3333, 0.3654], ["N", 0.6667, 0.6667, 0.3654], ["N", 0.8333, 1.0, 0.3654], ["N", 0.6667, 0.1667, 0.3654], ["N", 0.8333, 0.5, 0.3654], ["N", 0.0, 0.8333, 0.3654], ["N", 1.0, 0.3333, 0.3654], ["H", 0.3333, 1.0, 0.3435], ["H", 0.1667, 0.1667, 0.3435], ["H", 0.3333, 0.5, 0.3435], ["H", 0.5, 0.8333, 0.3435], ["H", 0.6667, 0.6667, 0.3435], ["H", 0.6667, 0.1667, 0.3435], ["H", 0.8333, 0.5, 0.3435], ["H", 0.0, 0.8333, 0.3435], ["H", 1.0, 0.3333, 0.3435], ["Ga", 0.001, 0.5007, 0.0063], ["Ga", 0.1695, 0.8373, 0.9994], ["Ga", 0.0051, 0.0021, 0.0012], ["Ga", 0.1702, 0.3367, 0.0004], ["Ga", 0.3364, 0.6667, 0.0017], ["Ga", 0.3349, 0.1666, 0.9984], ["Ga", 0.5006, 0.5018, 0.9995], ["Ga", 0.6652, 0.8305, 0.0005], ["Ga", 0.5018, 0.9991, 0.9989], ["Ga", 0.667, 0.3317, 0.0013], ["Ga", 0.8372, 0.6731, 0.9995], ["Ga", 0.8352, 0.1651, 0.0007], ["N", 0.1681, 0.6674, 0.0141], ["N", 0.3374, 0.0018, 0.0133], ["N", 0.1713, 0.1716, 0.0138], ["N", 0.335, 0.5017, 0.0149], ["N", 0.5002, 0.8343, 0.0146], ["N", 0.5014, 0.3348, 0.013], ["N", 0.6684, 0.6655, 0.0137], ["N", 0.8343, 0.9983, 0.0134], ["N", 0.6679, 0.1649, 0.0144], ["N", 0.8341, 0.5029, 0.0132], ["N", 0.0033, 0.834, 0.015], ["N", 0.0008, 0.3331, 0.0141], ["Ga", 0.1684, 0.6687, 0.0564], ["Ga", 0.3343, 0.0006, 0.0551], ["Ga", 0.168, 0.1673, 0.0555], ["Ga", 0.3339, 0.5003, 0.0561], ["Ga", 0.5004, 0.8343, 0.0559], ["Ga", 0.4992, 0.3333, 0.0552], ["Ga", 0.6667, 0.6663, 0.0555], ["Ga", 0.8334, 0.9992, 0.0556], ["Ga", 0.6662, 0.1655, 0.0558], ["Ga", 0.8321, 0.5008, 0.0562], ["Ga", 0.0006, 0.8332, 0.056], ["Ga", 0.0003, 0.3319, 0.0565], ["N", 0.0, 0.5, 0.0695], ["N", 0.1667, 0.8333, 0.0695], ["N", 0.0, 0.0, 0.0695], ["N", 0.1667, 0.3333, 0.0695], ["N", 0.3333, 0.6667, 0.0695], ["N", 0.3333, 0.1667, 0.0695], ["N", 0.5, 0.5, 0.0695], ["N", 0.6667, 0.8333, 0.0695], ["N", 0.5, 0.0, 0.0695], ["N", 0.6667, 0.3333, 0.0695], ["N", 0.8333, 0.6667, 0.0695], ["N", 0.8333, 0.1667, 0.0695], ["Ga", 0.0, 0.5, 0.1115], ["Ga", 0.1667, 0.8333, 0.1115], ["Ga", 0.0, 0.0, 0.1115], ["Ga", 0.1667, 0.3333, 0.1115], ["Ga", 0.3333, 0.6667, 0.1115], ["Ga", 0.3333, 0.1667, 0.1115], ["Ga", 0.5, 0.5, 0.1115], ["Ga", 0.6667, 0.8333, 0.1115], ["Ga", 0.5, 0.0, 0.1115], ["Ga", 0.6667, 0.3333, 0.1115], ["Ga", 0.8333, 0.6667, 0.1115], ["Ga", 0.8333, 0.1667, 0.1115], ["N", 0.1667, 0.6667, 0.1252], ["N", 0.3333, 1.0, 0.1252], ["N", 0.1667, 0.1667, 0.1252], ["N", 0.3333, 0.5, 0.1252], ["N", 0.5, 0.8333, 0.1252], ["N", 0.5, 0.3333, 0.1252], ["N", 0.6667, 0.6667, 0.1252], ["N", 0.8333, 1.0, 0.1252], ["N", 0.6667, 0.1667, 0.1252], ["N", 0.8333, 0.5, 0.1252], ["N", 0.0, 0.8333, 0.1252], ["N", 1.0, 0.3333, 0.1252], ["Ga", 0.1667, 0.6667, 0.1672], ["Ga", 0.3333, 1.0, 0.1672], ["Ga", 0.1667, 0.1667, 0.1672], ["Ga", 0.3333, 0.5, 0.1672], ["Ga", 0.5, 0.8333, 0.1672], ["Ga", 0.5, 0.3333, 0.1672], ["Ga", 0.6667, 0.6667, 0.1672], ["Ga", 0.8333, 1.0, 0.1672], ["Ga", 0.6667, 0.1667, 0.1672], ["Ga", 0.8333, 0.5, 0.1672], ["Ga", 0.0, 0.8333, 0.1672], ["Ga", 1.0, 0.3333, 0.1672], ["N", 0.0, 0.5, 0.1809], ["N", 0.1667, 0.8333, 0.1809], ["N", 0.0, 0.0, 0.1809], ["N", 0.1667, 0.3333, 0.1809], ["N", 0.3333, 0.6667, 0.1809], ["N", 0.3333, 0.1667, 0.1809], ["N", 0.5, 0.5, 0.1809], ["N", 0.6667, 0.8333, 0.1809], ["N", 0.5, 0.0, 0.1809], ["N", 0.6667, 0.3333, 0.1809], ["N", 0.8333, 0.6667, 0.1809], ["N", 0.8333, 0.1667, 0.1809], ["Ga", 0.0, 0.5, 0.2229], ["Ga", 0.1667, 0.8333, 0.2229], ["Ga", 0.0, 0.0, 0.2229], ["Ga", 0.1667, 0.3333, 0.2229], ["Ga", 0.3333, 0.6667, 0.2229], ["Ga", 0.3333, 0.1667, 0.2229], ["Ga", 0.5, 0.5, 0.2229], ["Ga", 0.6667, 0.8333, 0.2229], ["Ga", 0.5, 0.0, 0.2229], ["Ga", 0.6667, 0.3333, 0.2229], ["Ga", 0.8333, 0.6667, 0.2229], ["Ga", 0.8333, 0.1667, 0.2229], ["N", 0.1667, 0.6667, 0.2367], ["N", 0.3333, 1.0, 0.2367], ["N", 0.1667, 0.1667, 0.2367], ["N", 0.3333, 0.5, 0.2367], ["N", 0.5, 0.8333, 0.2367], ["N", 0.5, 0.3333, 0.2367], ["N", 0.6667, 0.6667, 0.2367], ["N", 0.8333, 1.0, 0.2367], ["N", 0.6667, 0.1667, 0.2367], ["N", 0.8333, 0.5, 0.2367], ["N", 0.0, 0.8333, 0.2367], ["N", 1.0, 0.3333, 0.2367], ["H", 0.3333, 1.0, 0.2586], ["H", 0.1667, 0.1667, 0.2586], ["H", 0.3333, 0.5, 0.2586], ["H", 0.5, 0.8333, 0.2586], ["H", 0.6667, 0.6667, 0.2586], ["H", 0.6667, 0.1667, 0.2586], ["H", 0.8333, 0.5, 0.2586], ["H", 0.0, 0.8333, 0.2586], ["H", 1.0, 0.3333, 0.2586], ["O", 0.1188, 0.1454, 0.8735], ["O", 0.4761, 0.473, 0.7445], ["Si", 0.1639, 0.4988, 0.8726], ["Si", 0.6816, 0.9109, 0.7188], ["O", 0.1766, 0.3703, 0.9618], ["O", 0.8611, 0.6509, 0.6408], ["O", 0.6532, 0.5251, 0.8866], ["O", 0.504, 0.2747, 0.859], ["O", 0.7099, 0.065, 0.6311], ["Si", 0.1027, 0.0014, 0.8859], ["O", 0.064, 0.0678, 0.7697], ["O", 0.5071, 0.6324, 0.7869], ["O", 0.2306, 0.0659, 0.8109], ["O", 0.3404, 0.1934, 0.7395], ["O", 0.4672, 0.5028, 0.9613], ["Ta", 0.6659, 0.3472, 0.8904], ["O", 0.3294, 0.6799, 0.9613], ["O", 0.1731, 0.2285, 0.6877], ["Ta", 0.3279, 0.0089, 0.7266], ["O", 0.8288, 0.4724, 0.9111], ["Ta", 0.6902, 0.1729, 0.9429], ["N", 0.9961, 0.0437, 0.643], ["Si", 0.487, 0.9547, 0.833], ["O", 0.2385, 0.0459, 0.9076], ["O", 0.8402, 0.1753, 0.9609], ["O", 0.5285, 0.361, 0.6857], ["O", 0.6734, 0.9568, 0.9099], ["O", 0.1557, 0.3695, 0.6404], ["O", 0.7153, 0.2095, 0.903], ["O", 0.9814, 0.589, 0.6979], ["O", 0.5116, 0.2432, 0.9156], ["O", 0.9053, 0.8331, 0.7403], ["O", 0.2884, 0.6118, 0.8525], ["Ta", 0.7953, 0.01, 0.6592], ["O", 0.4978, 0.0724, 0.746], ["O", 0.6479, 0.4219, 0.8028], ["O", 0.1599, 0.8123, 0.6426], ["Ta", 0.106, 0.6242, 0.7854], ["Ta", 0.1515, 0.8653, 0.8232], ["O", 0.2272, 0.4808, 0.9025], ["Si", 0.1608, 0.1514, 0.7974], ["O", 0.066, 0.6653, 0.8241], ["Ta", 0.1452, 0.0729, 0.6673], ["O", 0.9066, 0.2152, 0.6656], ["O", 0.2856, 0.303, 0.7855], ["O", 0.09, 0.9034, 0.8587], ["Si", 0.0297, 0.9095, 0.7631], ["N", 0.7308, 0.6704, 0.6953], ["Si", 0.028, 0.1875, 0.8531], ["O", 0.3564, 0.7062, 0.6446], ["O", 0.0836, 0.5706, 0.9359], ["O", 0.6231, 0.8044, 0.9622], ["Si", 0.7158, 0.9756, 0.8755], ["O", 0.0548, 0.1639, 0.82], ["O", 0.2205, 0.5472, 0.7973], ["Si", 0.2218, 0.7242, 0.9429], ["Si", 0.2225, 0.3862, 0.7016], ["Si", 0.8727, 0.819, 0.7061], ["N", 0.3266, 0.8574, 0.7032], ["Si", 0.5821, 0.6267, 0.7575], ["O", 0.9019, 0.5327, 0.7793], ["Ta", 0.0082, 0.8432, 0.941], ["O", 0.2166, 0.3536, 0.7354], ["O", 0.1591, 0.9118, 0.7458], ["N", 0.6097, 0.9072, 0.6861], ["O", 0.4846, 0.8254, 0.8159], ["O", 0.8638, 0.0952, 0.8635], ["Si", 0.9945, 0.579, 0.9082], ["Ta", 0.4942, 0.1983, 0.665], ["Ta", 0.4251, 0.856, 0.6711], ["N", 0.0223, 0.8743, 0.6858], ["O", 0.6859, 0.3149, 0.9627], ["Ta", 0.5795, 0.6361, 0.8781], ["O", 0.381, 0.5067, 0.6923], ["O", 0.3136, 0.1613, 0.641], ["O", 0.855, 0.7022, 0.9603], ["O", 0.6132, 0.1805, 0.6937], ["O", 0.8763, 0.3433, 0.7247], ["Ta", 0.5587, 0.5402, 0.6789], ["O", 0.5873, 0.9817, 0.8605], ["N", 0.1087, 0.4401, 0.6927], ["O", 0.4601, 0.0116, 0.6459], ["O", 0.3325, 0.918, 0.8405], ["O", 0.3451, 0.1579, 0.9598], ["N", 0.1652, 0.8228, 0.9595], ["O", 0.7193, 0.0512, 0.737], ["O", 0.0066, 0.8324, 0.7936], ["Ta", 0.0057, 0.7083, 0.6663], ["O", 0.0811, 0.3507, 0.8562], ["Ta", 0.3192, 0.4589, 0.9356], ["O", 0.3411, 0.7995, 0.918], ["Si", 0.022, 0.4879, 0.7166], ["O", 0.7187, 0.6129, 0.7643], ["O", 0.321, 0.3092, 0.9181], ["Ta", 0.6846, 0.2048, 0.7307], ["O", 0.2348, 0.8096, 0.7861], ["O", 0.7283, 0.8418, 0.6387], ["O", 0.7039, 0.8226, 0.8686], ["O", 0.6735, 0.3468, 0.7525], ["O", 0.319, 0.0839, 0.6891], ["Si", 0.0357, 0.3744, 0.6595], ["Si", 0.7425, 0.485, 0.773], ["O", 0.4922, 0.6503, 0.9115], ["Ta", 0.3916, 0.6311, 0.8173], ["O", 0.0267, 0.7358, 0.9087], ["Si", 0.3316, 0.3246, 0.7513], ["O", 0.486, 0.5627, 0.8438], ["O", 0.76, 0.3482, 0.8532], ["O", 0.9922, 0.4822, 0.6437], ["O", 0.9707, 0.9291, 0.9076], ["O", 0.0328, 0.9959, 0.9633], ["O", 0.6163, 0.7683, 0.7387], ["O", 0.107, 0.5689, 0.7451], ["N", 0.5349, 0.9988, 0.9577], ["O", 0.5645, 0.1027, 0.815], ["Si", 0.3497, 0.182, 0.9262], ["O", 0.8368, 0.9504, 0.7029], ["Ta", 0.6099, 0.2811, 0.8288], ["Ta", 0.5224, 0.8412, 0.9354], ["O", 0.6192, 0.2971, 0.6369], ["O", 0.0501, 0.5446, 0.8794], ["O", 0.5406, 0.5361, 0.6398]]}, "structure_after_r2scan": {"lattice_angstrom": [[9.567, 5.524, 0.0], [-9.567, 5.524, 0.0], [0.0, 0.0, 46.6]], "sites_fractional": [["Ga", 0.9957, 0.4956, 0.6034], ["Ga", 0.1671, 0.832, 0.6023], ["Ga", 0.9963, 0.0039, 0.6026], ["Ga", 0.163, 0.3351, 0.6025], ["Ga", 0.3339, 0.6683, 0.605], ["Ga", 0.3293, 0.1666, 0.6005], ["Ga", 0.5016, 0.5039, 0.6015], ["Ga", 0.671, 0.8332, 0.601], ["Ga", 0.5091, 0.0057, 0.6048], ["Ga", 0.6628, 0.3345, 0.5992], ["Ga", 0.8335, 0.6677, 0.602], ["Ga", 0.8197, 0.1579, 0.5989], ["N", 0.165, 0.6631, 0.5896], ["N", 0.3351, 0.9996, 0.5895], ["N", 0.1648, 0.1697, 0.5883], ["N", 0.3332, 0.5033, 0.5894], ["N", 0.5012, 0.8352, 0.59], ["N", 0.4946, 0.3348, 0.5876], ["N", 0.669, 0.6662, 0.5873], ["N", 0.8337, 0.9994, 0.586], ["N", 0.66, 0.1688, 0.5861], ["N", 0.833, 0.5001, 0.5884], ["N", 0.0016, 0.837, 0.5892], ["N", 0.9915, 0.328, 0.5887], ["Ga", 0.1669, 0.6659, 0.5472], ["Ga", 0.3342, 0.9997, 0.5471], ["Ga", 0.1659, 0.1671, 0.5465], ["Ga", 0.3335, 0.5011, 0.5471], ["Ga", 0.5, 0.8339, 0.5474], ["Ga", 0.4989, 0.3338, 0.546], ["Ga", 0.6674, 0.6668, 0.5461], ["Ga", 0.8339, 0.9996, 0.5454], ["Ga", 0.665, 0.1661, 0.5453], ["Ga", 0.834, 0.5004, 0.5464], ["Ga", 0.0003, 0.8343, 0.547], ["Ga", 0.9989, 0.3328, 0.5466], ["N", 0.0, 0.5, 0.5326], ["N", 0.1667, 0.8333, 0.5326], ["N", 0.0, 0.0, 0.5326], ["N", 0.1667, 0.3333, 0.5326], ["N", 0.3333, 0.6667, 0.5326], ["N", 0.3333, 0.1667, 0.5326], ["N", 0.5, 0.5, 0.5326], ["N", 0.6667, 0.8333, 0.5326], ["N", 0.5, 0.0, 0.5326], ["N", 0.6667, 0.3333, 0.5326], ["N", 0.8333, 0.6667, 0.5326], ["N", 0.8333, 0.1667, 0.5326], ["Ga", 0.0, 0.5, 0.4906], ["Ga", 0.1667, 0.8333, 0.4906], ["Ga", 0.0, 0.0, 0.4906], ["Ga", 0.1667, 0.3333, 0.4906], ["Ga", 0.3333, 0.6667, 0.4906], ["Ga", 0.3333, 0.1667, 0.4906], ["Ga", 0.5, 0.5, 0.4906], ["Ga", 0.6667, 0.8333, 0.4906], ["Ga", 0.5, 0.0, 0.4906], ["Ga", 0.6667, 0.3333, 0.4906], ["Ga", 0.8333, 0.6667, 0.4906], ["Ga", 0.8333, 0.1667, 0.4906], ["N", 0.1667, 0.6667, 0.4769], ["N", 0.3333, 1.0, 0.4769], ["N", 0.1667, 0.1667, 0.4769], ["N", 0.3333, 0.5, 0.4769], ["N", 0.5, 0.8333, 0.4769], ["N", 0.5, 0.3333, 0.4769], ["N", 0.6667, 0.6667, 0.4769], ["N", 0.8333, 1.0, 0.4769], ["N", 0.6667, 0.1667, 0.4769], ["N", 0.8333, 0.5, 0.4769], ["N", 0.0, 0.8333, 0.4769], ["N", 1.0, 0.3333, 0.4769], ["Ga", 0.1667, 0.6667, 0.4349], ["Ga", 0.3333, 1.0, 0.4349], ["Ga", 0.1667, 0.1667, 0.4349], ["Ga", 0.3333, 0.5, 0.4349], ["Ga", 0.5, 0.8333, 0.4349], ["Ga", 0.5, 0.3333, 0.4349], ["Ga", 0.6667, 0.6667, 0.4349], ["Ga", 0.8333, 1.0, 0.4349], ["Ga", 0.6667, 0.1667, 0.4349], ["Ga", 0.8333, 0.5, 0.4349], ["Ga", 0.0, 0.8333, 0.4349], ["Ga", 1.0, 0.3333, 0.4349], ["N", 0.0, 0.5, 0.4212], ["N", 0.1667, 0.8333, 0.4212], ["N", 0.0, 0.0, 0.4212], ["N", 0.1667, 0.3333, 0.4212], ["N", 0.3333, 0.6667, 0.4212], ["N", 0.3333, 0.1667, 0.4212], ["N", 0.5, 0.5, 0.4212], ["N", 0.6667, 0.8333, 0.4212], ["N", 0.5, 0.0, 0.4212], ["N", 0.6667, 0.3333, 0.4212], ["N", 0.8333, 0.6667, 0.4212], ["N", 0.8333, 0.1667, 0.4212], ["Ga", 0.0, 0.5, 0.3792], ["Ga", 0.1667, 0.8333, 0.3792], ["Ga", 0.0, 0.0, 0.3792], ["Ga", 0.1667, 0.3333, 0.3792], ["Ga", 0.3333, 0.6667, 0.3792], ["Ga", 0.3333, 0.1667, 0.3792], ["Ga", 0.5, 0.5, 0.3792], ["Ga", 0.6667, 0.8333, 0.3792], ["Ga", 0.5, 0.0, 0.3792], ["Ga", 0.6667, 0.3333, 0.3792], ["Ga", 0.8333, 0.6667, 0.3792], ["Ga", 0.8333, 0.1667, 0.3792], ["N", 0.1667, 0.6667, 0.3654], ["N", 0.3333, 1.0, 0.3654], ["N", 0.1667, 0.1667, 0.3654], ["N", 0.3333, 0.5, 0.3654], ["N", 0.5, 0.8333, 0.3654], ["N", 0.5, 0.3333, 0.3654], ["N", 0.6667, 0.6667, 0.3654], ["N", 0.8333, 1.0, 0.3654], ["N", 0.6667, 0.1667, 0.3654], ["N", 0.8333, 0.5, 0.3654], ["N", 0.0, 0.8333, 0.3654], ["N", 1.0, 0.3333, 0.3654], ["H", 0.3333, 1.0, 0.3435], ["H", 0.1667, 0.1667, 0.3435], ["H", 0.3333, 0.5, 0.3435], ["H", 0.5, 0.8333, 0.3435], ["H", 0.6667, 0.6667, 0.3435], ["H", 0.6667, 0.1667, 0.3435], ["H", 0.8333, 0.5, 0.3435], ["H", 0.0, 0.8333, 0.3435], ["H", 1.0, 0.3333, 0.3435], ["Ga", 0.0014, 0.5004, 0.0056], ["Ga", 0.1694, 0.8361, 0.9993], ["Ga", 0.0051, 0.0012, 0.0008], ["Ga", 0.1708, 0.3356, 1.0], ["Ga", 0.3363, 0.6664, 0.0018], ["Ga", 0.3349, 0.1658, 0.9982], ["Ga", 0.5003, 0.5008, 0.9992], ["Ga", 0.6644, 0.8293, 0.0002], ["Ga", 0.5023, 0.9986, 0.9983], ["Ga", 0.6664, 0.3313, 0.0012], ["Ga", 0.8366, 0.672, 0.9995], ["Ga", 0.8348, 0.1654, 0.0], ["N", 0.1684, 0.6667, 0.0142], ["N", 0.3376, 0.0013, 0.0131], ["N", 0.1714, 0.1704, 0.0136], ["N", 0.3349, 0.5011, 0.0146], ["N", 0.5004, 0.8341, 0.0145], ["N", 0.5007, 0.334, 0.0131], ["N", 0.668, 0.6648, 0.0136], ["N", 0.8342, 0.9981, 0.0129], ["N", 0.6679, 0.1645, 0.0143], ["N", 0.8345, 0.5022, 0.0131], ["N", 0.0032, 0.8333, 0.0149], ["N", 0.0016, 0.3329, 0.0137], ["Ga", 0.1682, 0.6684, 0.0564], ["Ga", 0.3346, 0.0007, 0.0549], ["Ga", 0.168, 0.1672, 0.0554], ["Ga", 0.3339, 0.5001, 0.0559], ["Ga", 0.5005, 0.8345, 0.0558], ["Ga", 0.4991, 0.3332, 0.0551], ["Ga", 0.6666, 0.6662, 0.0554], ["Ga", 0.8333, 0.9993, 0.0553], ["Ga", 0.666, 0.1653, 0.0557], ["Ga", 0.8322, 0.5008, 0.056], ["Ga", 0.0006, 0.8332, 0.0558], ["Ga", 0.0003, 0.3319, 0.0562], ["N", 0.0, 0.5, 0.0695], ["N", 0.1667, 0.8333, 0.0695], ["N", 0.0, 0.0, 0.0695], ["N", 0.1667, 0.3333, 0.0695], ["N", 0.3333, 0.6667, 0.0695], ["N", 0.3333, 0.1667, 0.0695], ["N", 0.5, 0.5, 0.0695], ["N", 0.6667, 0.8333, 0.0695], ["N", 0.5, 0.0, 0.0695], ["N", 0.6667, 0.3333, 0.0695], ["N", 0.8333, 0.6667, 0.0695], ["N", 0.8333, 0.1667, 0.0695], ["Ga", 0.0, 0.5, 0.1115], ["Ga", 0.1667, 0.8333, 0.1115], ["Ga", 0.0, 0.0, 0.1115], ["Ga", 0.1667, 0.3333, 0.1115], ["Ga", 0.3333, 0.6667, 0.1115], ["Ga", 0.3333, 0.1667, 0.1115], ["Ga", 0.5, 0.5, 0.1115], ["Ga", 0.6667, 0.8333, 0.1115], ["Ga", 0.5, 0.0, 0.1115], ["Ga", 0.6667, 0.3333, 0.1115], ["Ga", 0.8333, 0.6667, 0.1115], ["Ga", 0.8333, 0.1667, 0.1115], ["N", 0.1667, 0.6667, 0.1252], ["N", 0.3333, 1.0, 0.1252], ["N", 0.1667, 0.1667, 0.1252], ["N", 0.3333, 0.5, 0.1252], ["N", 0.5, 0.8333, 0.1252], ["N", 0.5, 0.3333, 0.1252], ["N", 0.6667, 0.6667, 0.1252], ["N", 0.8333, 1.0, 0.1252], ["N", 0.6667, 0.1667, 0.1252], ["N", 0.8333, 0.5, 0.1252], ["N", 0.0, 0.8333, 0.1252], ["N", 1.0, 0.3333, 0.1252], ["Ga", 0.1667, 0.6667, 0.1672], ["Ga", 0.3333, 1.0, 0.1672], ["Ga", 0.1667, 0.1667, 0.1672], ["Ga", 0.3333, 0.5, 0.1672], ["Ga", 0.5, 0.8333, 0.1672], ["Ga", 0.5, 0.3333, 0.1672], ["Ga", 0.6667, 0.6667, 0.1672], ["Ga", 0.8333, 1.0, 0.1672], ["Ga", 0.6667, 0.1667, 0.1672], ["Ga", 0.8333, 0.5, 0.1672], ["Ga", 0.0, 0.8333, 0.1672], ["Ga", 1.0, 0.3333, 0.1672], ["N", 0.0, 0.5, 0.1809], ["N", 0.1667, 0.8333, 0.1809], ["N", 0.0, 0.0, 0.1809], ["N", 0.1667, 0.3333, 0.1809], ["N", 0.3333, 0.6667, 0.1809], ["N", 0.3333, 0.1667, 0.1809], ["N", 0.5, 0.5, 0.1809], ["N", 0.6667, 0.8333, 0.1809], ["N", 0.5, 0.0, 0.1809], ["N", 0.6667, 0.3333, 0.1809], ["N", 0.8333, 0.6667, 0.1809], ["N", 0.8333, 0.1667, 0.1809], ["Ga", 0.0, 0.5, 0.2229], ["Ga", 0.1667, 0.8333, 0.2229], ["Ga", 0.0, 0.0, 0.2229], ["Ga", 0.1667, 0.3333, 0.2229], ["Ga", 0.3333, 0.6667, 0.2229], ["Ga", 0.3333, 0.1667, 0.2229], ["Ga", 0.5, 0.5, 0.2229], ["Ga", 0.6667, 0.8333, 0.2229], ["Ga", 0.5, 0.0, 0.2229], ["Ga", 0.6667, 0.3333, 0.2229], ["Ga", 0.8333, 0.6667, 0.2229], ["Ga", 0.8333, 0.1667, 0.2229], ["N", 0.1667, 0.6667, 0.2367], ["N", 0.3333, 1.0, 0.2367], ["N", 0.1667, 0.1667, 0.2367], ["N", 0.3333, 0.5, 0.2367], ["N", 0.5, 0.8333, 0.2367], ["N", 0.5, 0.3333, 0.2367], ["N", 0.6667, 0.6667, 0.2367], ["N", 0.8333, 1.0, 0.2367], ["N", 0.6667, 0.1667, 0.2367], ["N", 0.8333, 0.5, 0.2367], ["N", 0.0, 0.8333, 0.2367], ["N", 1.0, 0.3333, 0.2367], ["H", 0.3333, 1.0, 0.2586], ["H", 0.1667, 0.1667, 0.2586], ["H", 0.3333, 0.5, 0.2586], ["H", 0.5, 0.8333, 0.2586], ["H", 0.6667, 0.6667, 0.2586], ["H", 0.6667, 0.1667, 0.2586], ["H", 0.8333, 0.5, 0.2586], ["H", 0.0, 0.8333, 0.2586], ["H", 1.0, 0.3333, 0.2586], ["O", 0.1185, 0.1425, 0.8741], ["O", 0.4736, 0.4663, 0.7442], ["Si", 0.1566, 0.4871, 0.8727], ["Si", 0.6777, 0.9039, 0.7188], ["O", 0.1783, 0.3591, 0.9609], ["O", 0.8611, 0.6508, 0.6407], ["O", 0.6493, 0.5104, 0.8858], ["O", 0.4959, 0.2566, 0.8598], ["O", 0.7065, 0.0589, 0.6312], ["Si", 0.1027, 0.9977, 0.886], ["O", 0.063, 0.0615, 0.7699], ["O", 0.5022, 0.6218, 0.787], ["O", 0.2328, 0.059, 0.8105], ["O", 0.3363, 0.1871, 0.7393], ["O", 0.4669, 0.4989, 0.961], ["Ta", 0.6656, 0.3356, 0.8891], ["O", 0.3282, 0.6771, 0.9615], ["O", 0.1691, 0.2238, 0.6882], ["Ta", 0.3249, 0.0026, 0.7268], ["O", 0.8245, 0.4627, 0.9114], ["Ta", 0.6828, 0.1733, 0.9423], ["N", 0.9964, 0.0408, 0.6428], ["Si", 0.482, 0.9413, 0.8328], ["O", 0.2381, 0.0408, 0.9076], ["O", 0.8339, 0.1782, 0.9606], ["O", 0.5256, 0.3576, 0.6858], ["O", 0.6682, 0.9444, 0.9091], ["O", 0.1554, 0.3676, 0.6405], ["O", 0.7212, 0.2038, 0.9022], ["O", 0.9754, 0.5832, 0.698], ["O", 0.5146, 0.222, 0.9159], ["O", 0.9016, 0.8279, 0.7405], ["O", 0.2797, 0.5994, 0.8522], ["Ta", 0.7942, 0.0054, 0.6593], ["O", 0.492, 0.0628, 0.7467], ["O", 0.6368, 0.4112, 0.8034], ["O", 0.1575, 0.8115, 0.6426], ["Ta", 0.0997, 0.6132, 0.7857], ["Ta", 0.148, 0.8561, 0.8234], ["O", 0.2209, 0.4664, 0.9022], ["Si", 0.1614, 0.144, 0.7975], ["O", 0.06, 0.6572, 0.8247], ["Ta", 0.1434, 0.0693, 0.6678], ["O", 0.9042, 0.2115, 0.6647], ["O", 0.2853, 0.2966, 0.7856], ["O", 0.0885, 0.8999, 0.8587], ["Si", 0.0271, 0.9027, 0.7632], ["N", 0.7287, 0.6656, 0.6953], ["Si", 0.0244, 0.178, 0.8532], ["O", 0.3541, 0.7029, 0.6443], ["O", 0.0807, 0.5635, 0.9366], ["O", 0.6186, 0.7985, 0.9622], ["Si", 0.7118, 0.9608, 0.8749], ["O", 0.0563, 0.1562, 0.8204], ["O", 0.2124, 0.5337, 0.7973], ["Si", 0.2194, 0.7178, 0.9429], ["Si", 0.2182, 0.3816, 0.7021], ["Si", 0.8701, 0.8138, 0.7063], ["N", 0.3213, 0.8519, 0.7028], ["Si", 0.5795, 0.6194, 0.7575], ["O", 0.8936, 0.5204, 0.781], ["Ta", 0.0065, 0.8384, 0.9409], ["O", 0.2133, 0.3485, 0.7359], ["O", 0.1563, 0.9041, 0.7461], ["N", 0.607, 0.9027, 0.6861], ["O", 0.4769, 0.8104, 0.816], ["O", 0.8602, 0.0798, 0.863], ["Si", 0.99, 0.5702, 0.9089], ["Ta", 0.4918, 0.1949, 0.6654], ["Ta", 0.4222, 0.8515, 0.6708], ["N", 0.0204, 0.8706, 0.6861], ["O", 0.6754, 0.3123, 0.9626], ["Ta", 0.5746, 0.6215, 0.878], ["O", 0.3756, 0.5019, 0.6925], ["O", 0.3112, 0.1573, 0.6412], ["O", 0.853, 0.6986, 0.9602], ["O", 0.6073, 0.1734, 0.6945], ["O", 0.8695, 0.336, 0.7244], ["Ta", 0.5544, 0.5363, 0.6793], ["O", 0.5849, 0.9698, 0.8598], ["N", 0.1036, 0.4343, 0.6929], ["O", 0.4568, 0.0078, 0.6463], ["O", 0.3284, 0.907, 0.8409], ["O", 0.344, 0.1553, 0.9596], ["N", 0.1634, 0.8175, 0.9594], ["O", 0.7158, 0.0434, 0.7373], ["O", 0.004, 0.8259, 0.7938], ["Ta", 0.004, 0.7048, 0.6663], ["O", 0.0695, 0.3394, 0.8562], ["Ta", 0.3204, 0.4496, 0.9347], ["O", 0.3369, 0.79, 0.9176], ["Si", 0.0144, 0.4811, 0.7165], ["O", 0.715, 0.6044, 0.7648], ["O", 0.337, 0.3088, 0.9165], ["Ta", 0.6797, 0.196, 0.7314], ["O", 0.2298, 0.7985, 0.7866], ["O", 0.7259, 0.8389, 0.6386], ["O", 0.6984, 0.8073, 0.868], ["O", 0.6671, 0.3377, 0.7533], ["O", 0.3166, 0.0787, 0.6891], ["Si", 0.0341, 0.3712, 0.6593], ["Si", 0.7352, 0.4746, 0.7741], ["O", 0.4868, 0.6393, 0.9111], ["Ta", 0.384, 0.6161, 0.8172], ["O", 0.0235, 0.7277, 0.9092], ["Si", 0.3289, 0.3188, 0.7513], ["O", 0.4755, 0.5467, 0.8445], ["O", 0.75, 0.3339, 0.8518], ["O", 0.9914, 0.4798, 0.6435], ["O", 0.9697, 0.9233, 0.9074], ["O", 0.0329, 0.9924, 0.963], ["O", 0.6132, 0.7615, 0.7389], ["O", 0.0983, 0.5608, 0.7453], ["N", 0.5325, 0.9951, 0.9569], ["O", 0.5591, 0.0882, 0.8144], ["Si", 0.3543, 0.1755, 0.9259], ["O", 0.8332, 0.9444, 0.7028], ["Ta", 0.5951, 0.264, 0.8281], ["Ta", 0.5186, 0.8345, 0.9351], ["O", 0.6168, 0.2922, 0.6371], ["O", 0.0462, 0.5363, 0.8802], ["O", 0.5382, 0.5312, 0.6401]]}, "definitions": "The barrier for holes is the channel's valence edge less the insulator's, and that for electrons is the insulator's conduction edge less the channel's. By our own rule, the glass's valence edge passes over one filled level for every 20 anions, which in oxides usually puts it 0.2 to 0.7 eV under the highest, and with nitrogen can put it further. Its conduction edge passes over up to as many empty levels that are spread over fewer than ten atoms.", "run_times": ["r²SCAN and HSE06 on the channel's crystal (4 atoms): 11 s on 16 vCPUs (Intel Xeon).", "melt, quench and vibrations of the glass with PET-MAD, 6 runs (107 atoms): 2,102 to 2,209 s each on 4 vCPUs (AMD EPYC).", "r²SCAN relaxation of the glass in the DFT code, 6 runs (107 atoms): 176 to 230 s each on 16 vCPUs (AMD EPYC, Intel Xeon).", "levels of the glass in the DFT code, once with HSE06 and twice with dielectric-dependent PBE0, 6 runs (107 atoms): 232 to 495 s each on 16 vCPUs (AMD EPYC, Intel Xeon).", "melt and quench of the insulator on the channel with PET-MAD, 10 runs (290 atoms): 1,155 to 1,581 s each on 16 vCPUs (AMD EPYC).", "r²SCAN relaxation of the stack in the DFT code, 10 runs (380 atoms): 465 to 951 s each on 16 vCPUs (AMD EPYC, Intel Xeon)."]}